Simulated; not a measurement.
{"material": "Pm-3m PdCu₃(111) on P-3m1 Ni₂In₃(10-10)", "family": "joints between two conductors", "design": {"substrate": "Ni2In3", "film": "PdCu3", "fit": 1}, "method": "One abrupt interface between two stoichiometric slabs in vacuum, at 0 K, with the film strained to the substrate. Indices are on the axes of each space group's standard setting. Each crystal was relaxed beforehand in r²SCAN+rVV10 in VASP. The learned potential PET-MAD ranked its faces and endings, and with D3 chose the arrangement, and but for magnetic metals and some other magnets set the film's thinning and inner displacements and each slab's far face, which DFT holds as they are. r²SCAN+rVV10 in our DFT code (PAW, 480 eV, dipole correction) relaxed up to 6 Å on each side of the interface, and the same atoms of each slab alone, for up to three pairs of endings. The values are those of the pair with the highest work of separation less the cost of its two cuts, which is the potential's less what the bare slabs gain in DFT.", "check_against_measurements": {"summary": "The works were compared with published values for 30 pairs. The 6 pairs of solid elements, whose values rest on estimated surface energies, were 0.27 J/m² off (root mean square), but the 24 of a metal on a carbide, nitride or boride, mostly measured as liquid drops and then raised by 28% (the median by which the solid metals' calculated surface energies exceed their liquids' measured surface tensions), were 1.3 J/m² too high on average, and their differences hardly beat predicting none (1.15 against 1.26 J/m²). The work functions of 41 faces, nearly all of elements, were 0.31 eV off, and 0.11 eV too low on average. Works between other compounds, and the distance, are unchecked. About a fifth of the library was added after this comparison: most of its magnets, ordered alloys and semimetals, every crystal of over 24 atoms, and those with Pr, Nd or a noble gas.", "properties": {"work of separation": {"bar": "missed, with an error in a change of 1.18 J/m², against a bar of 0.45 and 1.44 for predicting no change", "least_change_taken_as_resolved": "1.45 J/m²"}, "contact potential": {"bar": "missed, with an error in a change of 0.41 eV, against a bar of 0.30 and 0.82 for predicting no change", "least_change_taken_as_resolved": "0.45 eV"}}}, "warnings": ["Nothing tests how far the two crystals would react in time, or whether this interface could be grown. Other faces, endings or oxygen contents can give very different values."], "substrate": {"formula": "Ni2In3", "space_group": "P-3m1", "lattice_lengths_A": [4.377, 4.377, 5.264], "face": "(10-10)", "cells_in_the_ending": 1, "outer_planes_before_relaxing": "NiIn, NiIn at 1.3 Å, In at 2.5 Å", "on_the_relaxed_bare_face": "each element's outermost atom lies at a depth of 0.0 Å for In and 0.2 Å for Ni", "bare_work_function_eV": 4.3}, "film": {"formula": "PdCu3", "space_group": "Pm-3m", "lattice_lengths_A": [3.665, 3.665, 3.665], "face": "(111)", "cells_in_the_ending": 1, "outer_planes_before_relaxing": "PdCu₃, PdCu₃ at 2.1 Å", "on_the_relaxed_bare_face": "each element's outermost atom lies at a depth of 0.0 Å for Pd and 0.1 Å for Cu", "note": "The lattice lengths are the unstrained crystal's, and the bare levels the strained film's.", "bare_work_function_eV": 4.93}, "fit": "2 cells of PdCu₃(111) on 2 of Ni₂In₃(10-10), with [10-1] along [0001], in 46.1 Å² and 88 atoms; the film is strained by +1.6% and −2.5% in the plane and +0.5% along its normal", "values": {"work_of_separation_J_per_m2": 2.91, "shortest_distance_across_A": 2.41, "contact_potential_eV": 0.63}, "standard_errors": {}, "definitions": {"work_of_separation_J_per_m2": "The energy to part the interface into two relaxed slabs, with the film still strained.", "shortest_distance_across_A": "The shortest distance between an atom of the substrate and one of the film.", "contact_potential_eV": "The film's work function less the substrate's, on the bare faces that join."}, "search": ["the learned potential PET-MAD, with D3's dispersion, relaxed 32 placings of 2 pairs of endings, and has a work of separation of 3.07 J/m² for this one", "Ni₂In₃ ends, before relaxing and in one cell of its face, in NiIn, NiIn at 1.3 Å, In at 2.5 Å", "PdCu₃ ends, before relaxing and in one cell of its face, in PdCu₃, PdCu₃ at 2.1 Å"], "other_endings": ["in the same DFT with Ni₂In₃ ending in In, NiIn at 1.3 Å, NiIn at 2.5 Å, which ranks 0.59 J/m² behind: contact potential +0.77 eV and work of separation 2.31 J/m², with a bare work function of 4.16 eV for Ni₂In₃ and Cu–In nearest across (its joined cell's furthest atom, of Cu, moved 0.36 Å)"], "bonding": "shortest distance across 2.41 Å (Cu–Ni, the film's atom first); contacts within 1.17 times their covalent radii and 0.7 Å of both atoms' shortest: Cu–Ni 13.0 per nm² at 2.41–2.66 Å, Cu–In 15.2 per nm² at 2.55–2.91 Å, Pd–Ni 6.5 per nm² at 2.71–2.95 Å, Pd–In 8.7 per nm² at 2.79–3.12 Å", "structure": {"cell_A": [[0.0, 5.264, 0.0], [-8.754, 0.0, 0.0], [0.0, 0.0, 40.32]], "symbols": "In Ni In Ni In In Ni In Ni In In Ni In Ni In In Ni In Ni In In Ni In Ni In In Ni In Ni In In Ni In Ni In In Ni In Ni In Pd Cu Cu Cu Pd Cu Cu Cu Pd Cu Cu Cu Pd Cu Cu Cu Pd Cu Cu Cu Pd Cu Cu Cu Pd Cu Cu Cu Pd Cu Cu Cu Pd Cu Cu Cu Pd Cu Cu Cu Pd Cu Cu Cu Pd Cu Cu Cu", "substrate_atoms": 40, "positions_from_the_learned_potential_A": [[-2.18, 4.99, 7.06], [-8.75, 4.53, 8.34], [-0.0, 1.89, 8.22], [-2.19, 0.73, 9.6], [-2.19, 3.37, 9.66], [-8.75, 0.03, 10.86], [-2.19, 4.5, 12.14], [-2.19, 1.85, 12.15], [-4.38, 0.74, 13.39], [-4.38, 3.4, 13.39], [-2.19, 0.0, 14.65], [-0.0, 4.52, 15.91], [-0.0, 1.86, 15.91], [-2.19, 0.76, 17.15], [-2.19, 3.4, 17.21], [-4.37, 0.04, 18.38], [-2.19, 4.51, 19.76], [-2.19, 1.81, 19.76], [-4.32, 0.73, 20.84], [-4.39, 3.41, 20.69], [-6.56, 4.99, 7.06], [-4.37, 4.53, 8.34], [-4.38, 1.89, 8.22], [-6.56, 0.73, 9.6], [-6.57, 3.37, 9.66], [-4.38, 0.03, 10.86], [-6.56, 4.5, 12.14], [-6.57, 1.85, 12.15], [-8.75, 0.74, 13.39], [-8.75, 3.4, 13.39], [-6.57, 0.0, 14.65], [-4.38, 4.52, 15.91], [-4.38, 1.86, 15.91], [-6.56, 0.75, 17.16], [-6.57, 3.39, 17.22], [-0.0, 0.03, 18.38], [-6.57, 4.47, 19.75], [-6.57, 1.76, 19.79], [-0.05, 0.74, 20.83], [-8.73, 3.41, 20.72], [-0.97, 0.73, 33.26], [-7.52, 2.01, 33.2], [-0.99, 3.36, 33.2], [-7.52, 4.71, 33.2], [-8.21, 3.36, 31.13], [-1.64, 2.04, 31.13], [-8.22, 0.73, 31.13], [-1.64, 4.69, 31.13], [-2.33, 3.36, 29.04], [-0.14, 4.68, 29.03], [-2.33, 0.73, 29.02], [-0.14, 2.04, 29.03], [-0.83, 0.73, 26.9], [-7.38, 2.04, 26.95], [-0.83, 3.36, 26.92], [-7.39, 4.68, 26.96], [-8.04, 3.36, 24.88], [-1.52, 2.06, 24.77], [-8.01, 0.73, 24.87], [-1.52, 4.65, 24.79], [-2.16, 3.36, 22.5], [-8.74, 4.75, 22.91], [-6.55, 3.37, 22.63], [-8.72, 1.99, 22.89], [-5.35, 3.36, 33.26], [-3.14, 4.65, 33.2], [-5.36, 0.73, 33.2], [-3.14, 2.08, 33.2], [-3.84, 0.73, 31.13], [-6.02, 4.67, 31.13], [-3.85, 3.36, 31.13], [-6.02, 2.05, 31.13], [-6.7, 0.73, 29.04], [-4.52, 2.04, 29.03], [-6.71, 3.36, 29.02], [-4.52, 4.68, 29.03], [-5.21, 3.36, 26.9], [-3.01, 4.67, 26.95], [-5.21, 0.73, 26.92], [-3.01, 2.05, 26.95], [-3.64, 0.73, 24.88], [-5.89, 4.7, 24.79], [-3.65, 3.36, 24.86], [-5.89, 2.02, 24.77], [-6.53, 0.71, 22.43], [-4.36, 2.04, 22.88], [-2.18, 0.71, 22.46], [-4.35, 4.68, 22.9]], "relaxed_positions_A": [[-2.18, 4.99, 7.06], [-8.75, 4.53, 8.34], [-0.0, 1.89, 8.22], [-2.19, 0.73, 9.6], [-2.19, 3.37, 9.66], [-8.75, 0.03, 10.86], [-2.19, 4.5, 12.14], [-2.19, 1.85, 12.15], [-4.38, 0.74, 13.39], [-4.38, 3.4, 13.39], [-2.19, 0.0, 14.65], [0.0, 4.52, 15.91], [0.0, 1.86, 15.91], [-2.19, 0.75, 17.16], [-2.19, 3.4, 17.2], [-4.38, 0.03, 18.38], [-2.18, 4.52, 19.75], [-2.18, 1.83, 19.75], [-4.3, 0.75, 20.85], [-4.41, 3.42, 20.71], [-6.56, 4.99, 7.06], [-4.37, 4.53, 8.34], [-4.38, 1.89, 8.22], [-6.56, 0.73, 9.6], [-6.57, 3.37, 9.66], [-4.38, 0.03, 10.86], [-6.56, 4.5, 12.14], [-6.57, 1.85, 12.15], [-8.75, 0.74, 13.39], [-8.75, 3.4, 13.39], [-6.57, 0.0, 14.65], [-4.38, 4.52, 15.91], [-4.38, 1.86, 15.91], [-6.56, 0.74, 17.15], [-6.56, 3.39, 17.21], [0.0, 0.03, 18.38], [-6.56, 4.48, 19.71], [-6.56, 1.76, 19.76], [-0.07, 0.75, 20.83], [-8.71, 3.43, 20.73], [-0.98, 0.73, 33.3], [-7.53, 2.02, 33.25], [-1.0, 3.36, 33.24], [-7.53, 4.71, 33.25], [-8.23, 3.36, 31.17], [-1.66, 2.04, 31.18], [-8.24, 0.73, 31.17], [-1.66, 4.69, 31.18], [-2.34, 3.36, 29.08], [-0.15, 4.68, 29.07], [-2.34, 0.73, 29.07], [-0.15, 2.05, 29.07], [-0.85, 0.73, 26.93], [-7.4, 2.04, 26.98], [-0.84, 3.36, 26.95], [-7.39, 4.69, 26.98], [-8.06, 3.36, 24.91], [-1.53, 2.06, 24.77], [-8.02, 0.73, 24.9], [-1.54, 4.65, 24.78], [-2.15, 3.36, 22.46], [-8.73, 4.76, 22.93], [-6.54, 3.37, 22.65], [-8.71, 1.99, 22.9], [-5.36, 3.36, 33.3], [-3.15, 4.65, 33.25], [-5.38, 0.73, 33.24], [-3.16, 2.08, 33.25], [-3.85, 0.73, 31.17], [-6.03, 4.67, 31.18], [-3.86, 3.36, 31.17], [-6.03, 2.06, 31.18], [-6.72, 0.73, 29.08], [-4.53, 2.05, 29.07], [-6.72, 3.36, 29.07], [-4.53, 4.68, 29.07], [-5.22, 3.36, 26.93], [-3.02, 4.67, 26.98], [-5.22, 0.73, 26.95], [-3.02, 2.06, 26.98], [-3.67, 0.74, 24.92], [-5.91, 4.7, 24.79], [-3.66, 3.36, 24.87], [-5.91, 2.02, 24.78], [-6.53, 0.7, 22.4], [-4.33, 2.04, 22.9], [-2.17, 0.7, 22.43], [-4.34, 4.7, 22.92]], "largest_force_eV_per_A": 0.017}, "run_times": ["structure search with the learned potential PET-MAD and D3 (88 atoms): 168 s on 16 vCPUs (AMD EPYC).", "r²SCAN+rVV10 relaxation of a slab in our DFT code, 5 runs (40 to 88 atoms): 35 to 287 s each on 16 vCPUs (AMD EPYC, Intel Xeon).", "r²SCAN+rVV10 single point of a slab in our DFT code, 5 runs (40 to 88 atoms): 34 to 385 s each on 16 vCPUs (AMD EPYC)."]}